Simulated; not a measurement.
{"series": "A molecule breaks one of a surface atom's bonds (the proton's relay: none; the surface: Ge(100)-(2×1), with one H on each dimer atom; the site: 1; the bond: to *GeH (a dimer bond); the atom's end groups: (OCH₃); the atom's bonds to the solid: 3)", "what_changes": "the etchant", "about": "These values are gathered from the members' own records, and the series may have further members that aren't given here. A pair of members is compared in the methods that have both. The methods disagree on it if two put it in opposite orders, each by more than any stated margin, and it's otherwise too close to tell if one is within that margin. Signs are counted likewise. A percentage is null where the mean size is within the margin. Agreement between methods doesn't show that they're right.", "quantities": [{"quantity": "the barrier from the lowest earlier minimum on the surface to the saddle, in eV", "methods_and_checks": ["Plane-wave PAW DFT on slabs in VASP 6.6.1, with no zero-point terms. A learned potential proposed the structures, r²SCAN+rVV10 converged them, and any other method is a single point on those. Where 17 saddles from the same search were set against experiments, mostly for small molecules on silicon and metals, r²SCAN+rVV10's energy from the gas was off by 0.38 eV on average (70% of their mean size), and too low in 16. Against seven measured activation energies of eliminations from silanes, halodisilanes and germanes in the gas, r²SCAN+rVV10 with zero-point terms was off by 0.18 eV on average (8%), and missed our mark on the changes between like reactions (0.28 eV off, or about 100% of their mean size). On those molecules ωB97M-V (7%) and CCSD(T) (5%) met our marks. The highest step of one atom's removal didn't predict the measured activation energies of eight whole etches of Si and SiO₂, and missed our mark. Three of those, all by halogens or their atoms, had a stage for which no path to a stable product was found, and the other five were off by 0.8 eV on average (about 80%). These checks, and any counts of repeated searches, are from calculations in our DFT code, another code. The quickest 26 of 28 steps that were searched afresh in both codes had the same sort of outcome, though in one a search found only a part of the path. Their r²SCAN+rVV10 barriers and other energies differed by a mean 0.018 eV (under 2%), and by at most 0.05 eV but for two reaction energies (0.13 and 0.28 eV), whose searches probably found different products. The other 2 weren't compared. RPBE has no dispersion term, so can put a state that dispersion binds, as it does a large adsorbed molecule, far too high. The methods' agreement is therefore also counted without it. A value “on a cluster” is a hybrid's on the slab, corrected to the named method on a cluster that is cut from it, and so isn't independent of that hybrid's."], "members": [{"member": "HCl", "note": "In its adsorbed complex a proton is shared or has passed to a base.", "r²SCAN+rVV10": 1.53, "HSE06-D3(BJ)": 1.65, "rev-vdW-DF2": 1.41, "RPBE": 1.37, "ωB97M-V on a cluster": 1.77}, {"member": "HF", "r²SCAN+rVV10": 1.53, "HSE06-D3(BJ)": 1.61, "rev-vdW-DF2": 1.37, "RPBE": 1.48, "ωB97M-V on a cluster": 1.67}, {"member": "H₂O", "r²SCAN+rVV10": 1.28, "HSE06-D3(BJ)": 1.33, "rev-vdW-DF2": 1.15, "RPBE": 1.35, "ωB97M-V on a cluster": 1.38}], "agreement": {"margin": 0.03, "all methods but RPBE and ωB97M-V on a cluster": {"on_each_member's_sign": {"agree": 3, "disagree": 0}, "on_each_pair's_order": {"agree": 2, "disagree": 0, "too_close_to_tell": 1}}, "all methods": {"on_each_member's_sign": {"agree": 3, "disagree": 0}, "on_each_pair's_order": {"agree": 1, "disagree": 1, "too_close_to_tell": 1}}, "HSE06-D3(BJ) against r²SCAN+rVV10": {"on_each_member's_sign": {"agree": 3, "disagree": 0}, "on_each_pair's_order": {"agree": 2, "disagree": 0, "too_close_to_tell": 1}, "mean_difference": 0.0833, "mean_absolute_difference_as_percent_of_the_mean_size": 5.8, "mean_absolute_difference_in_changes_between_members_as_percent_of_their_mean_size": 28.0}, "rev-vdW-DF2 against r²SCAN+rVV10": {"on_each_member's_sign": {"agree": 3, "disagree": 0}, "on_each_pair's_order": {"agree": 2, "disagree": 0, "too_close_to_tell": 1}, "mean_difference": -0.137, "mean_absolute_difference_as_percent_of_the_mean_size": 9.4, "mean_absolute_difference_in_changes_between_members_as_percent_of_their_mean_size": 16.0}, "RPBE against r²SCAN+rVV10": {"on_each_member's_sign": {"agree": 3, "disagree": 0}, "on_each_pair's_order": {"agree": 1, "disagree": 0, "too_close_to_tell": 2}, "mean_difference": -0.0467, "mean_absolute_difference_as_percent_of_the_mean_size": 6.5, "mean_absolute_difference_in_changes_between_members_as_percent_of_their_mean_size": 92.0}, "ωB97M-V on a cluster against r²SCAN+rVV10": {"on_each_member's_sign": {"agree": 3, "disagree": 0}, "on_each_pair's_order": {"agree": 2, "disagree": 0, "too_close_to_tell": 1}, "mean_difference": 0.16, "mean_absolute_difference_as_percent_of_the_mean_size": 11.1, "mean_absolute_difference_in_changes_between_members_as_percent_of_their_mean_size": 56.0}}}, {"quantity": "the largest rise on the whole way from the reactants to the products, any desorption included, in eV", "methods_and_checks": ["Plane-wave PAW DFT on slabs in VASP 6.6.1, with no zero-point terms. A learned potential proposed the structures, r²SCAN+rVV10 converged them, and any other method is a single point on those. Where 17 saddles from the same search were set against experiments, mostly for small molecules on silicon and metals, r²SCAN+rVV10's energy from the gas was off by 0.38 eV on average (70% of their mean size), and too low in 16. Against seven measured activation energies of eliminations from silanes, halodisilanes and germanes in the gas, r²SCAN+rVV10 with zero-point terms was off by 0.18 eV on average (8%), and missed our mark on the changes between like reactions (0.28 eV off, or about 100% of their mean size). On those molecules ωB97M-V (7%) and CCSD(T) (5%) met our marks. The highest step of one atom's removal didn't predict the measured activation energies of eight whole etches of Si and SiO₂, and missed our mark. Three of those, all by halogens or their atoms, had a stage for which no path to a stable product was found, and the other five were off by 0.8 eV on average (about 80%). These checks, and any counts of repeated searches, are from calculations in our DFT code, another code. The quickest 26 of 28 steps that were searched afresh in both codes had the same sort of outcome, though in one a search found only a part of the path. Their r²SCAN+rVV10 barriers and other energies differed by a mean 0.018 eV (under 2%), and by at most 0.05 eV but for two reaction energies (0.13 and 0.28 eV), whose searches probably found different products. The other 2 weren't compared. RPBE has no dispersion term, so can put a state that dispersion binds, as it does a large adsorbed molecule, far too high. The methods' agreement is therefore also counted without it. A value “on a cluster” is a hybrid's on the slab, corrected to the named method on a cluster that is cut from it, and so isn't independent of that hybrid's."], "members": [{"member": "HCl", "note": "In its adsorbed complex a proton is shared or has passed to a base.", "r²SCAN+rVV10": 1.53, "HSE06-D3(BJ)": 1.65, "rev-vdW-DF2": 1.41, "RPBE": 1.37, "ωB97M-V on a cluster": 1.77}, {"member": "HF", "r²SCAN+rVV10": 1.53, "HSE06-D3(BJ)": 1.61, "rev-vdW-DF2": 1.37, "RPBE": 1.48, "ωB97M-V on a cluster": 1.67}, {"member": "H₂O", "r²SCAN+rVV10": 1.28, "HSE06-D3(BJ)": 1.33, "rev-vdW-DF2": 1.15, "RPBE": 1.35, "ωB97M-V on a cluster": 1.38}], "agreement": {"margin": 0.03, "all methods but RPBE and ωB97M-V on a cluster": {"on_each_member's_sign": {"agree": 3, "disagree": 0}, "on_each_pair's_order": {"agree": 2, "disagree": 0, "too_close_to_tell": 1}}, "all methods": {"on_each_member's_sign": {"agree": 3, "disagree": 0}, "on_each_pair's_order": {"agree": 1, "disagree": 1, "too_close_to_tell": 1}}, "HSE06-D3(BJ) against r²SCAN+rVV10": {"on_each_member's_sign": {"agree": 3, "disagree": 0}, "on_each_pair's_order": {"agree": 2, "disagree": 0, "too_close_to_tell": 1}, "mean_difference": 0.0833, "mean_absolute_difference_as_percent_of_the_mean_size": 5.8, "mean_absolute_difference_in_changes_between_members_as_percent_of_their_mean_size": 28.0}, "rev-vdW-DF2 against r²SCAN+rVV10": {"on_each_member's_sign": {"agree": 3, "disagree": 0}, "on_each_pair's_order": {"agree": 2, "disagree": 0, "too_close_to_tell": 1}, "mean_difference": -0.137, "mean_absolute_difference_as_percent_of_the_mean_size": 9.4, "mean_absolute_difference_in_changes_between_members_as_percent_of_their_mean_size": 16.0}, "RPBE against r²SCAN+rVV10": {"on_each_member's_sign": {"agree": 3, "disagree": 0}, "on_each_pair's_order": {"agree": 1, "disagree": 0, "too_close_to_tell": 2}, "mean_difference": -0.0467, "mean_absolute_difference_as_percent_of_the_mean_size": 6.5, "mean_absolute_difference_in_changes_between_members_as_percent_of_their_mean_size": 92.0}, "ωB97M-V on a cluster against r²SCAN+rVV10": {"on_each_member's_sign": {"agree": 3, "disagree": 0}, "on_each_pair's_order": {"agree": 2, "disagree": 0, "too_close_to_tell": 1}, "mean_difference": 0.16, "mean_absolute_difference_as_percent_of_the_mean_size": 11.1, "mean_absolute_difference_in_changes_between_members_as_percent_of_their_mean_size": 56.0}}}, {"quantity": "the saddle's energy from the gas, in eV", "methods_and_checks": ["Plane-wave PAW DFT on slabs in VASP 6.6.1, with no zero-point terms. A learned potential proposed the structures, r²SCAN+rVV10 converged them, and any other method is a single point on those. Where 17 saddles from the same search were set against experiments, mostly for small molecules on silicon and metals, r²SCAN+rVV10's energy from the gas was off by 0.38 eV on average (70% of their mean size), and too low in 16. Against seven measured activation energies of eliminations from silanes, halodisilanes and germanes in the gas, r²SCAN+rVV10 with zero-point terms was off by 0.18 eV on average (8%), and missed our mark on the changes between like reactions (0.28 eV off, or about 100% of their mean size). On those molecules ωB97M-V (7%) and CCSD(T) (5%) met our marks. The highest step of one atom's removal didn't predict the measured activation energies of eight whole etches of Si and SiO₂, and missed our mark. Three of those, all by halogens or their atoms, had a stage for which no path to a stable product was found, and the other five were off by 0.8 eV on average (about 80%). These checks, and any counts of repeated searches, are from calculations in our DFT code, another code. The quickest 26 of 28 steps that were searched afresh in both codes had the same sort of outcome, though in one a search found only a part of the path. Their r²SCAN+rVV10 barriers and other energies differed by a mean 0.018 eV (under 2%), and by at most 0.05 eV but for two reaction energies (0.13 and 0.28 eV), whose searches probably found different products. The other 2 weren't compared. RPBE has no dispersion term, so can put a state that dispersion binds, as it does a large adsorbed molecule, far too high. The methods' agreement is therefore also counted without it. A value “on a cluster” is a hybrid's on the slab, corrected to the named method on a cluster that is cut from it, and so isn't independent of that hybrid's."], "members": [{"member": "HCl", "note": "In its adsorbed complex a proton is shared or has passed to a base.", "r²SCAN+rVV10": 1.0, "HSE06-D3(BJ)": 1.13, "rev-vdW-DF2": 0.89, "RPBE": 1.4, "ωB97M-V on a cluster": 1.33}, {"member": "HF", "r²SCAN+rVV10": 0.92, "HSE06-D3(BJ)": 1.07, "rev-vdW-DF2": 0.8, "RPBE": 1.18, "ωB97M-V on a cluster": 1.12}, {"member": "H₂O", "r²SCAN+rVV10": 0.84, "HSE06-D3(BJ)": 0.95, "rev-vdW-DF2": 0.75, "RPBE": 1.28, "ωB97M-V on a cluster": 0.99}], "agreement": {"margin": 0.03, "all methods but RPBE and ωB97M-V on a cluster": {"on_each_member's_sign": {"agree": 3, "disagree": 0}, "on_each_pair's_order": {"agree": 3, "disagree": 0}}, "all methods": {"on_each_member's_sign": {"agree": 3, "disagree": 0}, "on_each_pair's_order": {"agree": 2, "disagree": 1}}, "HSE06-D3(BJ) against r²SCAN+rVV10": {"on_each_member's_sign": {"agree": 3, "disagree": 0}, "on_each_pair's_order": {"agree": 3, "disagree": 0}, "mean_difference": 0.13, "mean_absolute_difference_as_percent_of_the_mean_size": 14.1, "mean_absolute_difference_in_changes_between_members_as_percent_of_their_mean_size": 25.0}, "rev-vdW-DF2 against r²SCAN+rVV10": {"on_each_member's_sign": {"agree": 3, "disagree": 0}, "on_each_pair's_order": {"agree": 3, "disagree": 0}, "mean_difference": -0.107, "mean_absolute_difference_as_percent_of_the_mean_size": 11.6, "mean_absolute_difference_in_changes_between_members_as_percent_of_their_mean_size": 18.8}, "RPBE against r²SCAN+rVV10": {"on_each_member's_sign": {"agree": 3, "disagree": 0}, "on_each_pair's_order": {"agree": 2, "disagree": 1}, "mean_difference": 0.367, "mean_absolute_difference_as_percent_of_the_mean_size": 39.9, "mean_absolute_difference_in_changes_between_members_as_percent_of_their_mean_size": 112.5}, "ωB97M-V on a cluster against r²SCAN+rVV10": {"on_each_member's_sign": {"agree": 3, "disagree": 0}, "on_each_pair's_order": {"agree": 3, "disagree": 0}, "mean_difference": 0.227, "mean_absolute_difference_as_percent_of_the_mean_size": 24.6, "mean_absolute_difference_in_changes_between_members_as_percent_of_their_mean_size": 112.5}}}, {"quantity": "the adsorption energy, in eV", "methods_and_checks": ["Plane-wave PAW DFT on slabs in VASP 6.6.1, with no zero-point terms. A learned potential proposed the structures, r²SCAN+rVV10 converged them, and any other method is a single point on those. Where 17 saddles from the same search were set against experiments, mostly for small molecules on silicon and metals, r²SCAN+rVV10's energy from the gas was off by 0.38 eV on average (70% of their mean size), and too low in 16. Against seven measured activation energies of eliminations from silanes, halodisilanes and germanes in the gas, r²SCAN+rVV10 with zero-point terms was off by 0.18 eV on average (8%), and missed our mark on the changes between like reactions (0.28 eV off, or about 100% of their mean size). On those molecules ωB97M-V (7%) and CCSD(T) (5%) met our marks. The highest step of one atom's removal didn't predict the measured activation energies of eight whole etches of Si and SiO₂, and missed our mark. Three of those, all by halogens or their atoms, had a stage for which no path to a stable product was found, and the other five were off by 0.8 eV on average (about 80%). These checks, and any counts of repeated searches, are from calculations in our DFT code, another code. The quickest 26 of 28 steps that were searched afresh in both codes had the same sort of outcome, though in one a search found only a part of the path. Their r²SCAN+rVV10 barriers and other energies differed by a mean 0.018 eV (under 2%), and by at most 0.05 eV but for two reaction energies (0.13 and 0.28 eV), whose searches probably found different products. The other 2 weren't compared. RPBE has no dispersion term, so can put a state that dispersion binds, as it does a large adsorbed molecule, far too high. The methods' agreement is therefore also counted without it. A value “on a cluster” is a hybrid's on the slab, corrected to the named method on a cluster that is cut from it, and so isn't independent of that hybrid's."], "members": [{"member": "HCl", "note": "In its adsorbed complex a proton is shared or has passed to a base.", "r²SCAN+rVV10": -0.54, "HSE06-D3(BJ)": -0.52, "rev-vdW-DF2": -0.53, "RPBE": 0.03, "ωB97M-V on a cluster": -0.43}, {"member": "HF", "r²SCAN+rVV10": -0.61, "HSE06-D3(BJ)": -0.54, "rev-vdW-DF2": -0.57, "RPBE": -0.29, "ωB97M-V on a cluster": -0.54}, {"member": "H₂O", "r²SCAN+rVV10": -0.44, "HSE06-D3(BJ)": -0.38, "rev-vdW-DF2": -0.4, "RPBE": -0.07, "ωB97M-V on a cluster": -0.39}], "agreement": {"margin": 0.03, "all methods but RPBE and ωB97M-V on a cluster": {"on_each_member's_sign": {"agree": 3, "disagree": 0}, "on_each_pair's_order": {"agree": 2, "disagree": 0, "too_close_to_tell": 1}}, "all methods": {"on_each_member's_sign": {"agree": 2, "disagree": 0, "too_close_to_tell": 1}, "on_each_pair's_order": {"agree": 1, "disagree": 1, "too_close_to_tell": 1}}, "HSE06-D3(BJ) against r²SCAN+rVV10": {"on_each_member's_sign": {"agree": 3, "disagree": 0}, "on_each_pair's_order": {"agree": 2, "disagree": 0, "too_close_to_tell": 1}, "mean_difference": 0.05, "mean_absolute_difference_as_percent_of_the_mean_size": 9.4, "mean_absolute_difference_in_changes_between_members_as_percent_of_their_mean_size": 29.4}, "rev-vdW-DF2 against r²SCAN+rVV10": {"on_each_member's_sign": {"agree": 3, "disagree": 0}, "on_each_pair's_order": {"agree": 3, "disagree": 0}, "mean_difference": 0.03, "mean_absolute_difference_as_percent_of_the_mean_size": 5.7, "mean_absolute_difference_in_changes_between_members_as_percent_of_their_mean_size": 17.6}, "RPBE against r²SCAN+rVV10": {"on_each_member's_sign": {"agree": 2, "disagree": 0, "too_close_to_tell": 1}, "on_each_pair's_order": {"agree": 2, "disagree": 1}, "mean_difference": 0.42, "mean_absolute_difference_as_percent_of_the_mean_size": 79.2, "mean_absolute_difference_in_changes_between_members_as_percent_of_their_mean_size": 147.1}, "ωB97M-V on a cluster against r²SCAN+rVV10": {"on_each_member's_sign": {"agree": 3, "disagree": 0}, "on_each_pair's_order": {"agree": 3, "disagree": 0}, "mean_difference": 0.0767, "mean_absolute_difference_as_percent_of_the_mean_size": 14.5, "mean_absolute_difference_in_changes_between_members_as_percent_of_their_mean_size": 35.3}}}, {"quantity": "the reaction energy, in eV"}]}